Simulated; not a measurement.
{"material": "amorphous La₈₃Zr₁₇ oxide", "nominal_atomic_percent": {"La": 32.11, "O": 61.32, "Zr": 6.58}, "how_its_cells_were_made": "The learned potential PET-MAD-S 1.6 cooled 6 melts of about 100 atoms (starting temperature 3400 to 4200 K) at 75 to 92 K/ps, with its pressure corrected to DFT's, to 45% of their starting temperature, and then to 300 K in a few ps. VASP, in r²SCAN+rVV10 without spin, then relaxed each glass's atoms and volume at 0 K. Springs kept the hot anions from pairing. So fast a quench leaves more disorder than a real glass has, and the composition may really crystallise or unmix.", "cell": "Number 5 of 6. One cell's values scatter about the glass's.", "atoms_in_the_cell": {"La": 32, "O": 62, "Zr": 7}, "structure": {"method": "A learned potential's quench, last relaxed in r²SCAN+rVV10 by our DFT code.", "cubic_cell_side_angstrom": 11.739, "positions_angstrom": {"La": [[2.96, 3.33, 7.33], [10.69, 4.41, 7.52], [1.22, 4.68, 10.19], [9.01, 4.94, 3.27], [9.3, 11.22, 7.24], [9.44, 5.74, 11.03], [2.03, 10.73, 8.41], [8.97, 11.47, 3.31], [3.29, 7.52, 7.3], [10.98, 2.65, 1.3], [7.04, 8.28, 1.39], [11.32, 1.45, 9.6], [6.63, 5.68, 6.78], [0.22, 2.0, 4.73], [3.08, 8.36, 3.44], [5.56, 0.2, 2.43], [2.88, 2.82, 2.44], [6.58, 3.57, 0.77], [10.07, 10.24, 10.87], [3.65, 1.66, 10.63], [6.96, 8.65, 9.02], [4.84, 5.91, 10.61], [8.69, 2.44, 5.54], [1.51, 11.24, 1.28], [8.0, 2.78, 9.19], [5.4, 5.61, 3.61], [9.1, 7.99, 5.07], [1.45, 8.03, 10.91], [0.23, 9.94, 5.1], [5.5, 2.38, 5.07], [0.58, 5.81, 4.77], [6.16, 9.64, 5.33]], "O": [[11.74, 9.29, 0.53], [11.64, 6.31, 0.43], [1.06, 3.86, 6.24], [9.87, 2.19, 3.26], [10.5, 9.47, 3.2], [1.67, 2.57, 9.33], [4.73, 7.51, 5.04], [8.42, 10.21, 5.21], [3.36, 8.64, 9.56], [10.41, 0.28, 5.23], [3.43, 9.88, 6.69], [9.41, 8.34, 9.39], [7.07, 10.08, 2.83], [10.43, 3.56, 10.16], [0.89, 1.41, 2.6], [2.98, 9.11, 0.84], [3.44, 0.99, 1.22], [1.92, 10.49, 3.68], [7.24, 1.06, 4.13], [2.83, 5.32, 8.6], [7.88, 9.88, 11.3], [10.47, 9.29, 6.74], [10.46, 6.69, 3.55], [7.21, 1.17, 0.86], [6.98, 10.54, 7.55], [6.05, 5.85, 1.38], [6.89, 1.82, 7.24], [4.52, 3.66, 11.36], [1.41, 0.01, 6.19], [1.1, 7.35, 2.55], [7.28, 4.74, 10.45], [7.49, 7.81, 6.77], [1.04, 8.43, 8.47], [11.27, 0.55, 0.09], [9.99, 1.97, 7.63], [0.52, 4.3, 2.93], [1.69, 7.83, 5.34], [10.71, 6.6, 6.53], [7.48, 6.93, 3.7], [6.05, 1.49, 9.87], [5.64, 8.11, 11.15], [5.5, 10.79, 0.51], [2.6, 6.15, 11.59], [4.67, 4.39, 6.1], [10.29, 4.08, 5.19], [8.39, 4.4, 7.55], [3.74, 1.0, 8.22], [9.05, 4.23, 1.08], [5.21, 3.08, 2.8], [2.59, 11.14, 10.69], [3.18, 1.7, 4.65], [5.1, 0.15, 5.97], [5.5, 10.69, 9.65], [9.2, 7.55, 0.93], [11.29, 10.96, 8.94], [5.46, 6.84, 8.45], [11.22, 6.12, 9.27], [7.23, 4.18, 4.72], [4.44, 10.38, 3.87], [3.09, 5.53, 2.88], [1.45, 3.67, 0.55], [8.71, 0.43, 9.91]], "Zr": [[1.52, 5.56, 1.58], [3.21, 11.43, 5.22], [6.97, 11.69, 11.02], [10.94, 7.93, 1.92], [4.25, 9.68, 11.08], [5.66, 0.34, 7.99], [10.92, 7.84, 8.11]]}}, "density": {"method": "The volume that VASP's r²SCAN+rVV10 gave after the learned potential's quench.", "known_error": "It was 4% from the measured density (root mean square) in 45 oxide glasses and dense films.", "g_per_cm3": 6.24}, "thermal_conductivity": {"method": "Calculated by the harmonic theory of Allen and Feldman, in r²SCAN+rVV10 without spin, by our plane-wave PAW DFT code. That relaxed the cell's atoms again at its volume, to 0.003 eV/Å, and found its force constants by perturbation theory, at 500 eV and Γ. They were interpolated to 4×4×4 wavevectors, with the long-ranged forces of the Born charges. A mode's diffusivity sums its couplings to the others by the heat flux, and we gave that sum's delta function a Gaussian's standard deviation of 0.81 meV, which is four spacings of the lower half of the modes. The modes have Bose–Einstein statistics, and the structure is frozen at every temperature. Anharmonicity, the long free paths of sound waves, any electrons' heat and a film's interfaces are left out.", "known_error": "It usually reads low, and it failed its check on films. For about 55 bulk oxide glasses at room temperature, it gave a median 0.8 of the measured value, and 0.65 to 1.1 for eight in ten. About a quarter of those were measured as diffusivities, which we multiplied by our own heat capacities. For 19 oxide and nitride films the median was 0.8 too, but that range was 0.5 to 1.6, and it predicted the changes between one laboratory's films no better than assuming none. In–Zn and In–Ga–Zn oxides read 0.45 to 0.75, and no oxide of Hf or Zr could be checked. Other temperatures are nearly unchecked, and the cold values can be much lower still, as Si₃N₄'s was at 100 K.", "at_300_k_w_per_m_k": 0.793, "along_x_y_and_z_at_300_k_w_per_m_k": [0.815, 0.78, 0.786], "by_temperature_w_per_m_k": {"100 K": 0.457, "150 K": 0.601, "200 K": 0.694, "250 K": 0.754, "300 K": 0.793, "400 K": 0.839, "500 K": 0.863, "600 K": 0.876}}, "dielectric_response": {"method": "Perturbation theory in r²SCAN+rVV10 by our DFT code, on a shifted 2×2×2 mesh, with the ions' part from the harmonic modes at Γ. One soft mode can dominate that part in a cell.", "known_error": "These weren't themselves checked against measurements. In 356 oxide cells both constants were a median 2% above those of a method in VASP, whose static constant erred by about 25% against measured oxides. That one was 1.6 to 1.8 times too high for five of nine films with much La or Zr, and only 0.4 to 0.6 of the four highest measured constants, those of Nb₂O₅, SrTa₂O₆, LaLuO₃ and a bismuth borate.", "electronic_dielectric_constant": 4.44, "static_dielectric_constant": 38.6, "mean_born_charges_e": {"La": 4.11, "O": -2.67, "Zr": 4.86}}, "run_times": ["r²SCAN+rVV10 relaxation, perturbation theory with a field and Allen–Feldman sums in our DFT code (101 atoms): 711 s on 16 vCPUs (AMD EPYC)."]}